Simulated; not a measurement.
{"material": "amorphous Ca₀.₆Ta₀.₄O₁.₆ on GaN", "family": "amorphous insulators on GaN and silicon carbide", "design": {"channel": "GaN", "host": "Ca", "guest": "Ta", "share": 0.4, "nitrogen": 0}, "what": "one periodic stack of amorphous Ca₀.₆Ta₀.₄O₁.₆ and GaN(0001), with two interfaces", "formula": "Ca24Ga120Ta16H18N120O73", "method": "Quenched from the melt with the learned potential PET-MAD, and partly relaxed in r²SCAN with the channel's inner planes held. The barriers use this stack's line-up, HSE06 edges for the channel, and dielectric-dependent PBE0 edges for the vibrating glass. The channel is two mirrored halves, whose backs are capped with hydrogen and face each other across a gap.", "check_against_measurements": {"summary": "Barriers for holes were compared with 18 photoemission values from three groups, mostly of simple oxides on GaN. A change of insulator within one group's values was 0.63 eV off, against 1.03 eV for predicting no change, but among the metal oxides alone it was hardly better than predicting no change. Barriers for electrons failed the same check (1.6 eV off, no better than no change), and oxynitrides, the interface's own dipole and the other properties are unchecked.", "properties": {"barrier for holes": {"bar": "missed, with an error in a change of 0.63 eV, where 0.5 was allowed and predicting no change gives 1.03", "least_change_taken_as_resolved": "0.65 eV"}}, "failed": {"barrier for electrons": "an error in a change of 1.63 eV, against a bar of 0.50 and 1.60 for predicting no change"}}, "known_limit": "Against 12 measured cases on GaN and SiC, ten of this method's conduction edges were within about 0.8 eV, as often high as low. MgO's was about 3 eV too low, and that of an oxide of Al and Ti 1.5 eV too high. So a change in the barrier for electrons between insulators was no better than predicting none.", "caveats": ["By our own rule, a cell is partly crystallised if its cations' strongest Bragg peak is over half a perfect crystal's. Glassy ones have 0.15 to 0.4 of it, and some lie between.", "The hybrid's gaps of these glasses can miss those of real films by about 2 eV either way. Silica's is 9.9 eV against a measured 8.9 (Afanas'ev and Stesmans, 2000), and MgO's barriers on GaN are 2.3 eV for holes and 0.1 for electrons, against a measured 1.2 and 2.8 (Supardan and colleagues, 2019)."], "quench_ps": 13.8, "partly_crystallised": false, "strongest_bragg_peak_of_the_cations": 0.326, "barriers_ev": {"electrons": 2.4, "holes": 0.884}, "r2scan_gap_at_one_k_point_ev": 1.508, "largest_force_left_ev_angstrom": 0.127, "structure_from_learned_potential": {"lattice_angstrom": [[9.567, 5.524, 0.0], [-9.567, 5.524, 0.0], [0.0, 0.0, 48.857]], "sites_fractional": [["Ga", 0.0013, 0.5003, 0.5773], ["Ga", 0.1635, 0.8323, 0.5741], ["Ga", 0.9982, 0.9997, 0.5739], ["Ga", 0.1708, 0.3366, 0.5756], ["Ga", 0.331, 0.6676, 0.5757], ["Ga", 0.3337, 0.1737, 0.5757], ["Ga", 0.5006, 0.5001, 0.5719], ["Ga", 0.67, 0.8367, 0.5741], ["Ga", 0.502, 0.0005, 0.5666], ["Ga", 0.6651, 0.3309, 0.5777], ["Ga", 0.8376, 0.6663, 0.5747], ["Ga", 0.8396, 0.1689, 0.5748], ["N", 0.1645, 0.6671, 0.5614], ["N", 0.3342, 0.0038, 0.5626], ["N", 0.1663, 0.1672, 0.5618], ["N", 0.3342, 0.5037, 0.561], ["N", 0.5009, 0.8326, 0.5607], ["N", 0.5019, 0.3322, 0.561], ["N", 0.6695, 0.669, 0.5615], ["N", 0.8337, 0.0015, 0.5604], ["N", 0.671, 0.1678, 0.5615], ["N", 0.8322, 0.4956, 0.5624], ["N", 0.0, 0.8347, 0.5604], ["N", 0.0042, 0.3363, 0.562], ["Ga", 0.1656, 0.6658, 0.5217], ["Ga", 0.3311, 0.0006, 0.5208], ["Ga", 0.1664, 0.1671, 0.5216], ["Ga", 0.3327, 0.5002, 0.5212], ["Ga", 0.4999, 0.8307, 0.5203], ["Ga", 0.5009, 0.3327, 0.5213], ["Ga", 0.6679, 0.6671, 0.5213], ["Ga", 0.8336, 0.0004, 0.521], ["Ga", 0.6699, 0.1697, 0.5208], ["Ga", 0.8336, 0.4992, 0.5223], ["Ga", 0.9993, 0.8332, 0.521], ["Ga", 0.0013, 0.3347, 0.5219], ["N", 0.0, 0.5, 0.508], ["N", 0.1667, 0.8333, 0.508], ["N", 0.0, 0.0, 0.508], ["N", 0.1667, 0.3333, 0.508], ["N", 0.3333, 0.6667, 0.508], ["N", 0.3333, 0.1667, 0.508], ["N", 0.5, 0.5, 0.508], ["N", 0.6667, 0.8333, 0.508], ["N", 0.5, 0.0, 0.508], ["N", 0.6667, 0.3333, 0.508], ["N", 0.8333, 0.6667, 0.508], ["N", 0.8333, 0.1667, 0.508], ["Ga", 0.0, 0.5, 0.468], ["Ga", 0.1667, 0.8333, 0.468], ["Ga", 0.0, 0.0, 0.468], ["Ga", 0.1667, 0.3333, 0.468], ["Ga", 0.3333, 0.6667, 0.468], ["Ga", 0.3333, 0.1667, 0.468], ["Ga", 0.5, 0.5, 0.468], ["Ga", 0.6667, 0.8333, 0.468], ["Ga", 0.5, 0.0, 0.468], ["Ga", 0.6667, 0.3333, 0.468], ["Ga", 0.8333, 0.6667, 0.468], ["Ga", 0.8333, 0.1667, 0.468], ["N", 0.1667, 0.6667, 0.4549], ["N", 0.3333, 1.0, 0.4549], ["N", 0.1667, 0.1667, 0.4549], ["N", 0.3333, 0.5, 0.4549], ["N", 0.5, 0.8333, 0.4549], ["N", 0.5, 0.3333, 0.4549], ["N", 0.6667, 0.6667, 0.4549], ["N", 0.8333, 1.0, 0.4549], ["N", 0.6667, 0.1667, 0.4549], ["N", 0.8333, 0.5, 0.4549], ["N", 0.0, 0.8333, 0.4549], ["N", 1.0, 0.3333, 0.4549], ["Ga", 0.1667, 0.6667, 0.4148], ["Ga", 0.3333, 1.0, 0.4148], ["Ga", 0.1667, 0.1667, 0.4148], ["Ga", 0.3333, 0.5, 0.4148], ["Ga", 0.5, 0.8333, 0.4148], ["Ga", 0.5, 0.3333, 0.4148], ["Ga", 0.6667, 0.6667, 0.4148], ["Ga", 0.8333, 1.0, 0.4148], ["Ga", 0.6667, 0.1667, 0.4148], ["Ga", 0.8333, 0.5, 0.4148], ["Ga", 0.0, 0.8333, 0.4148], ["Ga", 1.0, 0.3333, 0.4148], ["N", 0.0, 0.5, 0.4017], ["N", 0.1667, 0.8333, 0.4017], ["N", 0.0, 0.0, 0.4017], ["N", 0.1667, 0.3333, 0.4017], ["N", 0.3333, 0.6667, 0.4017], ["N", 0.3333, 0.1667, 0.4017], ["N", 0.5, 0.5, 0.4017], ["N", 0.6667, 0.8333, 0.4017], ["N", 0.5, 0.0, 0.4017], ["N", 0.6667, 0.3333, 0.4017], ["N", 0.8333, 0.6667, 0.4017], ["N", 0.8333, 0.1667, 0.4017], ["Ga", 0.0, 0.5, 0.3616], ["Ga", 0.1667, 0.8333, 0.3616], ["Ga", 0.0, 0.0, 0.3616], ["Ga", 0.1667, 0.3333, 0.3616], ["Ga", 0.3333, 0.6667, 0.3616], ["Ga", 0.3333, 0.1667, 0.3616], ["Ga", 0.5, 0.5, 0.3616], ["Ga", 0.6667, 0.8333, 0.3616], ["Ga", 0.5, 0.0, 0.3616], ["Ga", 0.6667, 0.3333, 0.3616], ["Ga", 0.8333, 0.6667, 0.3616], ["Ga", 0.8333, 0.1667, 0.3616], ["N", 0.1667, 0.6667, 0.3485], ["N", 0.3333, 1.0, 0.3485], ["N", 0.1667, 0.1667, 0.3485], ["N", 0.3333, 0.5, 0.3485], ["N", 0.5, 0.8333, 0.3485], ["N", 0.5, 0.3333, 0.3485], ["N", 0.6667, 0.6667, 0.3485], ["N", 0.8333, 1.0, 0.3485], ["N", 0.6667, 0.1667, 0.3485], ["N", 0.8333, 0.5, 0.3485], ["N", 0.0, 0.8333, 0.3485], ["N", 1.0, 0.3333, 0.3485], ["H", 0.3333, 1.0, 0.3277], ["H", 0.1667, 0.1667, 0.3277], ["H", 0.3333, 0.5, 0.3277], ["H", 0.5, 0.8333, 0.3277], ["H", 0.6667, 0.6667, 0.3277], ["H", 0.6667, 0.1667, 0.3277], ["H", 0.8333, 0.5, 0.3277], ["H", 0.0, 0.8333, 0.3277], ["H", 1.0, 0.3333, 0.3277], ["Ga", 0.9993, 0.4913, 0.9964], ["Ga", 0.1637, 0.8312, 0.0029], ["Ga", 0.9921, 0.9973, 0.0091], ["Ga", 0.1689, 0.3344, 0.9963], ["Ga", 0.335, 0.6695, 0.0007], ["Ga", 0.3371, 0.1618, 0.9976], ["Ga", 0.5061, 0.4993, 0.0012], ["Ga", 0.6644, 0.826, 0.9991], ["Ga", 0.5046, 0.9997, 0.0007], ["Ga", 0.6649, 0.3289, 0.9982], ["Ga", 0.83, 0.6673, 0.9993], ["Ga", 0.8459, 0.1607, 0.9991], ["N", 0.1623, 0.6615, 0.0128], ["N", 0.335, 0.9978, 0.0134], ["N", 0.1671, 0.1643, 0.0115], ["N", 0.3356, 0.5002, 0.0117], ["N", 0.5023, 0.8332, 0.0133], ["N", 0.4983, 0.3269, 0.0131], ["N", 0.6675, 0.6653, 0.0147], ["N", 0.8232, 0.9895, 0.0157], ["N", 0.6756, 0.1657, 0.0116], ["N", 0.8333, 0.498, 0.0106], ["N", 0.998, 0.8313, 0.0145], ["N", 0.006, 0.3332, 0.0127], ["Ga", 0.1654, 0.6643, 0.0529], ["Ga", 0.3343, 0.0007, 0.0532], ["Ga", 0.1699, 0.1698, 0.053], ["Ga", 0.3336, 0.4999, 0.0524], ["Ga", 0.5007, 0.8334, 0.0531], ["Ga", 0.5004, 0.3325, 0.0528], ["Ga", 0.6671, 0.6671, 0.0536], ["Ga", 0.8294, 0.9988, 0.0548], ["Ga", 0.6685, 0.1672, 0.0523], ["Ga", 0.8337, 0.4993, 0.0517], ["Ga", 0.9992, 0.8308, 0.0546], ["Ga", 0.0014, 0.3341, 0.0523], ["N", 0.0, 0.5, 0.0663], ["N", 0.1667, 0.8333, 0.0663], ["N", 0.0, 0.0, 0.0663], ["N", 0.1667, 0.3333, 0.0663], ["N", 0.3333, 0.6667, 0.0663], ["N", 0.3333, 0.1667, 0.0663], ["N", 0.5, 0.5, 0.0663], ["N", 0.6667, 0.8333, 0.0663], ["N", 0.5, 0.0, 0.0663], ["N", 0.6667, 0.3333, 0.0663], ["N", 0.8333, 0.6667, 0.0663], ["N", 0.8333, 0.1667, 0.0663], ["Ga", 0.0, 0.5, 0.1063], ["Ga", 0.1667, 0.8333, 0.1063], ["Ga", 0.0, 0.0, 0.1063], ["Ga", 0.1667, 0.3333, 0.1063], ["Ga", 0.3333, 0.6667, 0.1063], ["Ga", 0.3333, 0.1667, 0.1063], ["Ga", 0.5, 0.5, 0.1063], ["Ga", 0.6667, 0.8333, 0.1063], ["Ga", 0.5, 0.0, 0.1063], ["Ga", 0.6667, 0.3333, 0.1063], ["Ga", 0.8333, 0.6667, 0.1063], ["Ga", 0.8333, 0.1667, 0.1063], ["N", 0.1667, 0.6667, 0.1194], ["N", 0.3333, 1.0, 0.1194], ["N", 0.1667, 0.1667, 0.1194], ["N", 0.3333, 0.5, 0.1194], ["N", 0.5, 0.8333, 0.1194], ["N", 0.5, 0.3333, 0.1194], ["N", 0.6667, 0.6667, 0.1194], ["N", 0.8333, 1.0, 0.1194], ["N", 0.6667, 0.1667, 0.1194], ["N", 0.8333, 0.5, 0.1194], ["N", 0.0, 0.8333, 0.1194], ["N", 1.0, 0.3333, 0.1194], ["Ga", 0.1667, 0.6667, 0.1595], ["Ga", 0.3333, 1.0, 0.1595], ["Ga", 0.1667, 0.1667, 0.1595], ["Ga", 0.3333, 0.5, 0.1595], ["Ga", 0.5, 0.8333, 0.1595], ["Ga", 0.5, 0.3333, 0.1595], ["Ga", 0.6667, 0.6667, 0.1595], ["Ga", 0.8333, 1.0, 0.1595], ["Ga", 0.6667, 0.1667, 0.1595], ["Ga", 0.8333, 0.5, 0.1595], ["Ga", 0.0, 0.8333, 0.1595], ["Ga", 1.0, 0.3333, 0.1595], ["N", 0.0, 0.5, 0.1726], ["N", 0.1667, 0.8333, 0.1726], ["N", 0.0, 0.0, 0.1726], ["N", 0.1667, 0.3333, 0.1726], ["N", 0.3333, 0.6667, 0.1726], ["N", 0.3333, 0.1667, 0.1726], ["N", 0.5, 0.5, 0.1726], ["N", 0.6667, 0.8333, 0.1726], ["N", 0.5, 0.0, 0.1726], ["N", 0.6667, 0.3333, 0.1726], ["N", 0.8333, 0.6667, 0.1726], ["N", 0.8333, 0.1667, 0.1726], ["Ga", 0.0, 0.5, 0.2126], ["Ga", 0.1667, 0.8333, 0.2126], ["Ga", 0.0, 0.0, 0.2126], ["Ga", 0.1667, 0.3333, 0.2126], ["Ga", 0.3333, 0.6667, 0.2126], ["Ga", 0.3333, 0.1667, 0.2126], ["Ga", 0.5, 0.5, 0.2126], ["Ga", 0.6667, 0.8333, 0.2126], ["Ga", 0.5, 0.0, 0.2126], ["Ga", 0.6667, 0.3333, 0.2126], ["Ga", 0.8333, 0.6667, 0.2126], ["Ga", 0.8333, 0.1667, 0.2126], ["N", 0.1667, 0.6667, 0.2257], ["N", 0.3333, 1.0, 0.2257], ["N", 0.1667, 0.1667, 0.2257], ["N", 0.3333, 0.5, 0.2257], ["N", 0.5, 0.8333, 0.2257], ["N", 0.5, 0.3333, 0.2257], ["N", 0.6667, 0.6667, 0.2257], ["N", 0.8333, 1.0, 0.2257], ["N", 0.6667, 0.1667, 0.2257], ["N", 0.8333, 0.5, 0.2257], ["N", 0.0, 0.8333, 0.2257], ["N", 1.0, 0.3333, 0.2257], ["H", 0.3333, 1.0, 0.2466], ["H", 0.1667, 0.1667, 0.2466], ["H", 0.3333, 0.5, 0.2466], ["H", 0.5, 0.8333, 0.2466], ["H", 0.6667, 0.6667, 0.2466], ["H", 0.6667, 0.1667, 0.2466], ["H", 0.8333, 0.5, 0.2466], ["H", 0.0, 0.8333, 0.2466], ["H", 1.0, 0.3333, 0.2466], ["O", 0.9727, 0.6845, 0.7331], ["Ta", 0.409, 0.915, 0.694], ["O", 0.8507, 0.6698, 0.612], ["Ca", 0.17, 0.6906, 0.6389], ["O", 0.3204, 0.719, 0.7941], ["Ca", 0.8837, 0.7621, 0.6977], ["O", 0.5908, 0.8757, 0.7674], ["O", 0.3887, 0.4437, 0.7724], ["O", 0.6594, 0.7996, 0.9623], ["O", 0.9591, 0.3267, 0.8398], ["O", 0.8311, 0.3922, 0.7474], ["O", 0.2043, 0.3483, 0.613], ["Ta", 0.5801, 0.0122, 0.7864], ["O", 0.4493, 0.7631, 0.6928], ["O", 0.6516, 0.2976, 0.6142], ["O", 0.3673, 0.9776, 0.9166], ["Ta", 0.1621, 0.7384, 0.7984], ["Ta", 0.0173, 0.8593, 0.6363], ["O", 0.6852, 0.1552, 0.9183], ["O", 0.1478, 0.848, 0.6113], ["O", 0.1507, 0.8364, 0.9643], ["Ta", 0.3421, 0.5519, 0.6852], ["O", 0.4747, 0.5848, 0.6566], ["O", 0.5192, 0.956, 0.8236], ["O", 0.6925, 0.524, 0.7176], ["Ta", 0.5264, 0.3008, 0.8682], ["O", 0.7501, 0.5803, 0.9156], ["O", 0.1814, 0.1646, 0.7732], ["Ca", 0.7463, 0.1376, 0.8437], ["O", 0.7266, 0.8052, 0.9061], ["O", 0.9826, 0.8383, 0.8792], ["O", 0.244, 0.3627, 0.666], ["O", 0.9485, 0.138, 0.664], ["Ta", 0.831, 0.0137, 0.637], ["Ta", 0.3637, 0.3637, 0.6347], ["Ca", 0.0444, 0.3517, 0.6438], ["O", 0.327, 0.1505, 0.9601], ["O", 0.2074, 0.3391, 0.9591], ["O", 0.3336, 0.6977, 0.6116], ["Ta", 0.5366, 0.1499, 0.9342], ["O", 0.8651, 0.1616, 0.612], ["Ca", 0.4673, 0.138, 0.6397], ["Ta", 0.3959, 0.7552, 0.8347], ["O", 0.0867, 0.3883, 0.8982], ["O", 0.3631, 0.904, 0.6571], ["O", 0.3531, 0.4846, 0.7182], ["O", 0.5602, 0.509, 0.9653], ["Ta", 0.0755, 0.4598, 0.864], ["O", 0.575, 0.4863, 0.8644], ["Ca", 0.8173, 0.5933, 0.8711], ["Ta", 0.8921, 0.9383, 0.8888], ["Ca", 0.9494, 0.3509, 0.7821], ["O", 0.3397, 0.2019, 0.6135], ["O", 0.2909, 0.2189, 0.7229], ["Ta", 0.246, 0.3208, 0.7505], ["O", 0.2639, 0.8829, 0.7151], ["O", 0.2481, 0.5561, 0.8463], ["O", 0.5009, 0.4904, 0.6097], ["Ca", 0.948, 0.6164, 0.9369], ["O", 0.7571, 0.1545, 0.7961], ["O", 0.0949, 0.3583, 0.7463], ["O", 0.414, 0.7942, 0.8719], ["O", 0.0012, 0.4691, 0.9589], ["Ca", 0.4955, 0.8023, 0.6414], ["O", 0.012, 0.5821, 0.8732], ["O", 0.1844, 0.7028, 0.9194], ["O", 0.1823, 0.5648, 0.6777], ["O", 0.6753, 0.0017, 0.6557], ["O", 0.631, 0.2875, 0.9612], ["Ca", 0.5319, 0.6648, 0.878], ["O", 0.1495, 0.9984, 0.6572], ["Ca", 0.6745, 0.6644, 0.6324], ["O", 0.9721, 0.9815, 0.6115], ["O", 0.2109, 0.787, 0.8351], ["Ca", 0.3258, 0.1231, 0.7988], ["Ca", 0.2042, 0.8229, 0.8795], ["O", 0.7319, 0.604, 0.7766], ["Ca", 0.7767, 0.154, 0.6906], ["O", 0.8304, 0.0001, 0.8607], ["Ca", 0.1449, 0.9712, 0.742], ["Ca", 0.558, 0.6588, 0.7828], ["Ca", 0.9145, 0.2409, 0.9302], ["Ca", 0.0136, 0.4925, 0.7131], ["O", 0.9975, 0.0852, 0.9126], ["O", 0.4808, 0.9942, 0.9624], ["O", 0.9197, 0.1311, 0.968], ["Ta", 0.297, 0.8387, 0.9449], ["O", 0.9793, 0.703, 0.6595], ["O", 0.4842, 0.2516, 0.9069], ["O", 0.4773, 0.5756, 0.9208], ["O", 0.009, 0.4965, 0.6147], ["O", 0.8841, 0.3669, 0.6761], ["Ta", 0.8044, 0.5488, 0.7484], ["Ca", 0.8285, 0.4672, 0.6398], ["Ca", 0.0951, 0.0979, 0.9521], ["O", 0.8428, 0.8521, 0.6549], ["O", 0.8405, 0.7029, 0.9627], ["Ca", 0.5088, 0.3069, 0.7068], ["O", 0.6907, 0.3067, 0.861], ["O", 0.0001, 0.5728, 0.7924], ["Ta", 0.6643, 0.6617, 0.9389], ["O", 0.1713, 0.8956, 0.7838], ["O", 0.9873, 0.9634, 0.7149], ["O", 0.4756, 0.0865, 0.7727], ["O", 0.5276, 0.7019, 0.83], ["O", 0.393, 0.1848, 0.8438], ["Ca", 0.1241, 0.1319, 0.688], ["O", 0.335, 0.7079, 0.9634], ["Ca", 0.4033, 0.3559, 0.9376], ["O", 0.6742, 0.8491, 0.612], ["O", 0.5452, 0.1057, 0.6974], ["O", 0.4635, 0.3153, 0.661], ["Ca", 0.2278, 0.5238, 0.9337]]}, "structure_after_r2scan": {"lattice_angstrom": [[9.567, 5.524, 0.0], [-9.567, 5.524, 0.0], [0.0, 0.0, 48.857]], "sites_fractional": [["Ga", 0.0012, 0.5017, 0.5761], ["Ga", 0.1622, 0.8348, 0.5745], ["Ga", 0.9974, 0.0006, 0.5747], ["Ga", 0.1707, 0.3379, 0.5755], ["Ga", 0.3315, 0.6697, 0.5751], ["Ga", 0.3333, 0.1756, 0.576], ["Ga", 0.5002, 0.5017, 0.5721], ["Ga", 0.6696, 0.8385, 0.5744], ["Ga", 0.5016, 0.0012, 0.5672], ["Ga", 0.6625, 0.3295, 0.5764], ["Ga", 0.8365, 0.6682, 0.5751], ["Ga", 0.8393, 0.1699, 0.5744], ["N", 0.1649, 0.6704, 0.5613], ["N", 0.3337, 0.0053, 0.5628], ["N", 0.1654, 0.1678, 0.562], ["N", 0.3341, 0.5048, 0.5609], ["N", 0.5016, 0.8342, 0.5605], ["N", 0.5001, 0.3336, 0.5608], ["N", 0.6691, 0.6707, 0.5616], ["N", 0.834, 0.0024, 0.5606], ["N", 0.6708, 0.1677, 0.5611], ["N", 0.8311, 0.4974, 0.5623], ["N", 0.999, 0.8363, 0.5606], ["N", 0.0041, 0.3371, 0.5617], ["Ga", 0.1657, 0.6665, 0.5217], ["Ga", 0.3311, 0.0008, 0.5211], ["Ga", 0.1661, 0.167, 0.5219], ["Ga", 0.3327, 0.5003, 0.5213], ["Ga", 0.5002, 0.8313, 0.5205], ["Ga", 0.5004, 0.3331, 0.5213], ["Ga", 0.6678, 0.6675, 0.5215], ["Ga", 0.8337, 0.0004, 0.5212], ["Ga", 0.6696, 0.1692, 0.5207], ["Ga", 0.8334, 0.4998, 0.5223], ["Ga", 0.9991, 0.8335, 0.5213], ["Ga", 0.0014, 0.3346, 0.5218], ["N", 0.0, 0.5, 0.508], ["N", 0.1667, 0.8333, 0.508], ["N", 0.0, 0.0, 0.508], ["N", 0.1667, 0.3333, 0.508], ["N", 0.3333, 0.6667, 0.508], ["N", 0.3333, 0.1667, 0.508], ["N", 0.5, 0.5, 0.508], ["N", 0.6667, 0.8333, 0.508], ["N", 0.5, 0.0, 0.508], ["N", 0.6667, 0.3333, 0.508], ["N", 0.8333, 0.6667, 0.508], ["N", 0.8333, 0.1667, 0.508], ["Ga", 0.0, 0.5, 0.468], ["Ga", 0.1667, 0.8333, 0.468], ["Ga", 0.0, 0.0, 0.468], ["Ga", 0.1667, 0.3333, 0.468], ["Ga", 0.3333, 0.6667, 0.468], ["Ga", 0.3333, 0.1667, 0.468], ["Ga", 0.5, 0.5, 0.468], ["Ga", 0.6667, 0.8333, 0.468], ["Ga", 0.5, 0.0, 0.468], ["Ga", 0.6667, 0.3333, 0.468], ["Ga", 0.8333, 0.6667, 0.468], ["Ga", 0.8333, 0.1667, 0.468], ["N", 0.1667, 0.6667, 0.4549], ["N", 0.3333, 1.0, 0.4549], ["N", 0.1667, 0.1667, 0.4549], ["N", 0.3333, 0.5, 0.4549], ["N", 0.5, 0.8333, 0.4549], ["N", 0.5, 0.3333, 0.4549], ["N", 0.6667, 0.6667, 0.4549], ["N", 0.8333, 1.0, 0.4549], ["N", 0.6667, 0.1667, 0.4549], ["N", 0.8333, 0.5, 0.4549], ["N", 0.0, 0.8333, 0.4549], ["N", 1.0, 0.3333, 0.4549], ["Ga", 0.1667, 0.6667, 0.4148], ["Ga", 0.3333, 1.0, 0.4148], ["Ga", 0.1667, 0.1667, 0.4148], ["Ga", 0.3333, 0.5, 0.4148], ["Ga", 0.5, 0.8333, 0.4148], ["Ga", 0.5, 0.3333, 0.4148], ["Ga", 0.6667, 0.6667, 0.4148], ["Ga", 0.8333, 1.0, 0.4148], ["Ga", 0.6667, 0.1667, 0.4148], ["Ga", 0.8333, 0.5, 0.4148], ["Ga", 0.0, 0.8333, 0.4148], ["Ga", 1.0, 0.3333, 0.4148], ["N", 0.0, 0.5, 0.4017], ["N", 0.1667, 0.8333, 0.4017], ["N", 0.0, 0.0, 0.4017], ["N", 0.1667, 0.3333, 0.4017], ["N", 0.3333, 0.6667, 0.4017], ["N", 0.3333, 0.1667, 0.4017], ["N", 0.5, 0.5, 0.4017], ["N", 0.6667, 0.8333, 0.4017], ["N", 0.5, 0.0, 0.4017], ["N", 0.6667, 0.3333, 0.4017], ["N", 0.8333, 0.6667, 0.4017], ["N", 0.8333, 0.1667, 0.4017], ["Ga", 0.0, 0.5, 0.3616], ["Ga", 0.1667, 0.8333, 0.3616], ["Ga", 0.0, 0.0, 0.3616], ["Ga", 0.1667, 0.3333, 0.3616], ["Ga", 0.3333, 0.6667, 0.3616], ["Ga", 0.3333, 0.1667, 0.3616], ["Ga", 0.5, 0.5, 0.3616], ["Ga", 0.6667, 0.8333, 0.3616], ["Ga", 0.5, 0.0, 0.3616], ["Ga", 0.6667, 0.3333, 0.3616], ["Ga", 0.8333, 0.6667, 0.3616], ["Ga", 0.8333, 0.1667, 0.3616], ["N", 0.1667, 0.6667, 0.3485], ["N", 0.3333, 1.0, 0.3485], ["N", 0.1667, 0.1667, 0.3485], ["N", 0.3333, 0.5, 0.3485], ["N", 0.5, 0.8333, 0.3485], ["N", 0.5, 0.3333, 0.3485], ["N", 0.6667, 0.6667, 0.3485], ["N", 0.8333, 1.0, 0.3485], ["N", 0.6667, 0.1667, 0.3485], ["N", 0.8333, 0.5, 0.3485], ["N", 0.0, 0.8333, 0.3485], ["N", 1.0, 0.3333, 0.3485], ["H", 0.3333, 1.0, 0.3277], ["H", 0.1667, 0.1667, 0.3277], ["H", 0.3333, 0.5, 0.3277], ["H", 0.5, 0.8333, 0.3277], ["H", 0.6667, 0.6667, 0.3277], ["H", 0.6667, 0.1667, 0.3277], ["H", 0.8333, 0.5, 0.3277], ["H", 0.0, 0.8333, 0.3277], ["H", 1.0, 0.3333, 0.3277], ["Ga", 0.9976, 0.4926, 0.9966], ["Ga", 0.163, 0.8315, 0.0025], ["Ga", 0.9913, 0.9973, 0.0089], ["Ga", 0.168, 0.3343, 0.997], ["Ga", 0.3341, 0.6702, 0.0009], ["Ga", 0.3359, 0.1629, 0.9975], ["Ga", 0.5058, 0.5008, 0.001], ["Ga", 0.6646, 0.8274, 0.9987], ["Ga", 0.5034, 0.9999, 0.0002], ["Ga", 0.664, 0.3295, 0.998], ["Ga", 0.829, 0.6678, 0.9983], ["Ga", 0.8449, 0.1615, 0.9994], ["N", 0.1617, 0.6624, 0.0129], ["N", 0.3344, 0.9984, 0.0132], ["N", 0.1663, 0.1644, 0.0117], ["N", 0.3354, 0.5013, 0.0119], ["N", 0.5023, 0.8342, 0.0131], ["N", 0.4981, 0.3283, 0.0129], ["N", 0.6678, 0.6667, 0.0144], ["N", 0.8229, 0.9902, 0.0157], ["N", 0.674, 0.1661, 0.0114], ["N", 0.8318, 0.4987, 0.0106], ["N", 0.9971, 0.8313, 0.0141], ["N", 0.005, 0.3342, 0.0129], ["Ga", 0.1652, 0.6645, 0.0528], ["Ga", 0.3342, 0.0007, 0.053], ["Ga", 0.1697, 0.1696, 0.053], ["Ga", 0.3336, 0.5002, 0.0524], ["Ga", 0.5009, 0.8337, 0.0529], ["Ga", 0.5003, 0.3327, 0.0526], ["Ga", 0.6673, 0.6673, 0.0533], ["Ga", 0.8291, 0.9987, 0.0548], ["Ga", 0.6682, 0.1671, 0.0521], ["Ga", 0.8333, 0.4995, 0.0516], ["Ga", 0.9989, 0.8305, 0.0542], ["Ga", 0.0013, 0.3344, 0.0524], ["N", 0.0, 0.5, 0.0663], ["N", 0.1667, 0.8333, 0.0663], ["N", 0.0, 0.0, 0.0663], ["N", 0.1667, 0.3333, 0.0663], ["N", 0.3333, 0.6667, 0.0663], ["N", 0.3333, 0.1667, 0.0663], ["N", 0.5, 0.5, 0.0663], ["N", 0.6667, 0.8333, 0.0663], ["N", 0.5, 0.0, 0.0663], ["N", 0.6667, 0.3333, 0.0663], ["N", 0.8333, 0.6667, 0.0663], ["N", 0.8333, 0.1667, 0.0663], ["Ga", 0.0, 0.5, 0.1063], ["Ga", 0.1667, 0.8333, 0.1063], ["Ga", 0.0, 0.0, 0.1063], ["Ga", 0.1667, 0.3333, 0.1063], ["Ga", 0.3333, 0.6667, 0.1063], ["Ga", 0.3333, 0.1667, 0.1063], ["Ga", 0.5, 0.5, 0.1063], ["Ga", 0.6667, 0.8333, 0.1063], ["Ga", 0.5, 0.0, 0.1063], ["Ga", 0.6667, 0.3333, 0.1063], ["Ga", 0.8333, 0.6667, 0.1063], ["Ga", 0.8333, 0.1667, 0.1063], ["N", 0.1667, 0.6667, 0.1194], ["N", 0.3333, 1.0, 0.1194], ["N", 0.1667, 0.1667, 0.1194], ["N", 0.3333, 0.5, 0.1194], ["N", 0.5, 0.8333, 0.1194], ["N", 0.5, 0.3333, 0.1194], ["N", 0.6667, 0.6667, 0.1194], ["N", 0.8333, 1.0, 0.1194], ["N", 0.6667, 0.1667, 0.1194], ["N", 0.8333, 0.5, 0.1194], ["N", 0.0, 0.8333, 0.1194], ["N", 1.0, 0.3333, 0.1194], ["Ga", 0.1667, 0.6667, 0.1595], ["Ga", 0.3333, 1.0, 0.1595], ["Ga", 0.1667, 0.1667, 0.1595], ["Ga", 0.3333, 0.5, 0.1595], ["Ga", 0.5, 0.8333, 0.1595], ["Ga", 0.5, 0.3333, 0.1595], ["Ga", 0.6667, 0.6667, 0.1595], ["Ga", 0.8333, 1.0, 0.1595], ["Ga", 0.6667, 0.1667, 0.1595], ["Ga", 0.8333, 0.5, 0.1595], ["Ga", 0.0, 0.8333, 0.1595], ["Ga", 1.0, 0.3333, 0.1595], ["N", 0.0, 0.5, 0.1726], ["N", 0.1667, 0.8333, 0.1726], ["N", 0.0, 0.0, 0.1726], ["N", 0.1667, 0.3333, 0.1726], ["N", 0.3333, 0.6667, 0.1726], ["N", 0.3333, 0.1667, 0.1726], ["N", 0.5, 0.5, 0.1726], ["N", 0.6667, 0.8333, 0.1726], ["N", 0.5, 0.0, 0.1726], ["N", 0.6667, 0.3333, 0.1726], ["N", 0.8333, 0.6667, 0.1726], ["N", 0.8333, 0.1667, 0.1726], ["Ga", 0.0, 0.5, 0.2126], ["Ga", 0.1667, 0.8333, 0.2126], ["Ga", 0.0, 0.0, 0.2126], ["Ga", 0.1667, 0.3333, 0.2126], ["Ga", 0.3333, 0.6667, 0.2126], ["Ga", 0.3333, 0.1667, 0.2126], ["Ga", 0.5, 0.5, 0.2126], ["Ga", 0.6667, 0.8333, 0.2126], ["Ga", 0.5, 0.0, 0.2126], ["Ga", 0.6667, 0.3333, 0.2126], ["Ga", 0.8333, 0.6667, 0.2126], ["Ga", 0.8333, 0.1667, 0.2126], ["N", 0.1667, 0.6667, 0.2257], ["N", 0.3333, 1.0, 0.2257], ["N", 0.1667, 0.1667, 0.2257], ["N", 0.3333, 0.5, 0.2257], ["N", 0.5, 0.8333, 0.2257], ["N", 0.5, 0.3333, 0.2257], ["N", 0.6667, 0.6667, 0.2257], ["N", 0.8333, 1.0, 0.2257], ["N", 0.6667, 0.1667, 0.2257], ["N", 0.8333, 0.5, 0.2257], ["N", 0.0, 0.8333, 0.2257], ["N", 1.0, 0.3333, 0.2257], ["H", 0.3333, 1.0, 0.2466], ["H", 0.1667, 0.1667, 0.2466], ["H", 0.3333, 0.5, 0.2466], ["H", 0.5, 0.8333, 0.2466], ["H", 0.6667, 0.6667, 0.2466], ["H", 0.6667, 0.1667, 0.2466], ["H", 0.8333, 0.5, 0.2466], ["H", 0.0, 0.8333, 0.2466], ["H", 1.0, 0.3333, 0.2466], ["O", 0.9649, 0.7079, 0.7323], ["Ta", 0.4041, 0.9177, 0.693], ["O", 0.8461, 0.6731, 0.6125], ["Ca", 0.1704, 0.6958, 0.6365], ["O", 0.2804, 0.6853, 0.7951], ["Ca", 0.8529, 0.781, 0.7008], ["O", 0.577, 0.8725, 0.7663], ["O", 0.39, 0.4413, 0.7729], ["O", 0.6632, 0.8072, 0.9617], ["O", 0.9549, 0.3507, 0.8429], ["O", 0.8188, 0.3941, 0.7408], ["O", 0.2041, 0.3545, 0.6127], ["Ta", 0.5706, 0.0149, 0.784], ["O", 0.4443, 0.7664, 0.6923], ["O", 0.644, 0.291, 0.6126], ["O", 0.3562, 0.9815, 0.9172], ["Ta", 0.1308, 0.7179, 0.7972], ["Ta", 0.0148, 0.864, 0.6381], ["O", 0.6703, 0.1533, 0.9165], ["O", 0.1404, 0.8517, 0.6116], ["O", 0.1467, 0.8332, 0.9639], ["Ta", 0.3329, 0.5536, 0.6853], ["O", 0.4702, 0.588, 0.6572], ["O", 0.4729, 0.9514, 0.8179], ["O", 0.6955, 0.5396, 0.7178], ["Ta", 0.5142, 0.3058, 0.8685], ["O", 0.7411, 0.5828, 0.9152], ["O", 0.1943, 0.1519, 0.7733], ["Ca", 0.7462, 0.1596, 0.8435], ["O", 0.7086, 0.8017, 0.9039], ["O", 0.9676, 0.8458, 0.8771], ["O", 0.2408, 0.3667, 0.6656], ["O", 0.945, 0.148, 0.6642], ["Ta", 0.8284, 0.0212, 0.6375], ["Ta", 0.363, 0.3692, 0.6348], ["Ca", 0.0426, 0.3589, 0.6428], ["O", 0.3268, 0.154, 0.9599], ["O", 0.2043, 0.3381, 0.9598], ["O", 0.3377, 0.7074, 0.6107], ["Ta", 0.5268, 0.1511, 0.9342], ["O", 0.8635, 0.1655, 0.6117], ["Ca", 0.4671, 0.1434, 0.6404], ["Ta", 0.3735, 0.7572, 0.8336], ["O", 0.0652, 0.3859, 0.9011], ["O", 0.3612, 0.9076, 0.656], ["O", 0.334, 0.484, 0.7184], ["O", 0.5554, 0.5129, 0.9649], ["Ta", 0.0661, 0.4744, 0.8686], ["O", 0.5527, 0.4885, 0.8647], ["Ca", 0.8012, 0.5987, 0.8708], ["Ta", 0.8749, 0.9416, 0.8875], ["Ca", 0.9278, 0.344, 0.7747], ["O", 0.3388, 0.207, 0.6137], ["O", 0.2947, 0.2229, 0.7219], ["Ta", 0.2473, 0.3108, 0.7518], ["O", 0.2494, 0.873, 0.7122], ["O", 0.2499, 0.5685, 0.8546], ["O", 0.5011, 0.4972, 0.6099], ["Ca", 0.942, 0.6125, 0.9345], ["O", 0.7457, 0.1553, 0.7962], ["O", 0.0863, 0.3253, 0.7507], ["O", 0.4047, 0.8285, 0.8687], ["O", 0.9969, 0.471, 0.9592], ["Ca", 0.4936, 0.8059, 0.6417], ["O", 0.993, 0.5878, 0.8796], ["O", 0.1898, 0.7049, 0.9183], ["O", 0.1777, 0.5709, 0.6746], ["O", 0.6728, 0.0089, 0.6558], ["O", 0.6305, 0.2883, 0.961], ["Ca", 0.4996, 0.6606, 0.8777], ["O", 0.1472, 0.0059, 0.6579], ["Ca", 0.6711, 0.6692, 0.6334], ["O", 0.9699, 0.9839, 0.6124], ["O", 0.1634, 0.7548, 0.8348], ["Ca", 0.3291, 0.1097, 0.7996], ["Ca", 0.1958, 0.834, 0.879], ["O", 0.721, 0.6043, 0.7757], ["Ca", 0.7763, 0.1794, 0.6899], ["O", 0.819, 0.0142, 0.8603], ["Ca", 0.1415, 0.9662, 0.7409], ["Ca", 0.5485, 0.6567, 0.7825], ["Ca", 0.8936, 0.2321, 0.9308], ["Ca", 0.9969, 0.568, 0.698], ["O", 0.9785, 0.08, 0.913], ["O", 0.478, 0.994, 0.962], ["O", 0.9168, 0.1323, 0.9681], ["Ta", 0.2943, 0.8382, 0.9447], ["O", 0.9777, 0.7054, 0.6615], ["O", 0.4775, 0.2565, 0.9072], ["O", 0.4681, 0.5781, 0.9212], ["O", 0.0085, 0.5023, 0.6133], ["O", 0.8735, 0.3816, 0.6711], ["Ta", 0.8081, 0.5584, 0.7487], ["Ca", 0.8183, 0.469, 0.6355], ["Ca", 0.0907, 0.1009, 0.9513], ["O", 0.8403, 0.8584, 0.6556], ["O", 0.8361, 0.7001, 0.9616], ["Ca", 0.5154, 0.3152, 0.7073], ["O", 0.683, 0.3239, 0.8604], ["O", 0.9645, 0.5684, 0.7841], ["Ta", 0.6571, 0.6643, 0.9382], ["O", 0.1762, 0.8863, 0.7827], ["O", 0.9856, 0.9795, 0.7158], ["O", 0.4775, 0.094, 0.7676], ["O", 0.5107, 0.7123, 0.8295], ["O", 0.3827, 0.1802, 0.845], ["Ca", 0.1221, 0.1435, 0.6888], ["O", 0.3306, 0.7065, 0.9638], ["Ca", 0.3978, 0.3602, 0.9377], ["O", 0.6733, 0.854, 0.6123], ["O", 0.5379, 0.1104, 0.696], ["O", 0.467, 0.3249, 0.6607], ["Ca", 0.2112, 0.5177, 0.936]]}, "definitions": "The barrier for holes is the channel's valence edge less the insulator's, and that for electrons is the insulator's conduction edge less the channel's. By our own rule, the glass's valence edge passes over one filled level for every 20 anions, which in oxides usually puts it 0.2 to 0.7 eV under the highest, and with nitrogen can put it further. Its conduction edge passes over up to as many empty levels that are spread over fewer than ten atoms.", "run_times": ["r²SCAN and HSE06 on the channel's crystal (4 atoms): 11 s on 16 vCPUs (Intel Xeon).", "melt, quench and vibrations of the glass with PET-MAD, 6 runs (104 atoms): 1,670 to 2,508 s each on 4 vCPUs (AMD EPYC).", "r²SCAN relaxation of the glass in the DFT code, 6 runs (104 atoms): 257 to 1,081 s each on 16 vCPUs (AMD EPYC, Intel Xeon).", "levels of the glass in the DFT code, once with HSE06 and twice with dielectric-dependent PBE0, 6 runs (104 atoms): 251 to 654 s each on 16 vCPUs (AMD EPYC, Intel Xeon).", "melt and quench of the insulator on the channel with PET-MAD, 10 runs (281 atoms): 1,226 to 1,910 s each on 16 vCPUs (AMD EPYC, Intel Xeon).", "r²SCAN relaxation of the stack in the DFT code, 10 runs (371 atoms): 450 to 1,004 s each on 16 vCPUs (AMD EPYC, Intel Xeon)."]}